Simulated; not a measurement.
{"property": "binding of a point defect to a dislocation", "host": "Si", "host_structure": "diamond-cubic", "dislocation": "30° Shockley partial", "burgers_vector": "1/6⟨112⟩, 2.22 Å long", "line": "⟨110⟩", "glide_plane": "{111}", "form": "glide set, with its core atoms paired along the line", "defect": "Ga in place of Si", "series": ["Substitutes for Si, and its vacancy, at the 30° Shockley partial in Si, by defect", "Ga in place of Si at the dislocations of Si, by dislocation", "Substitutional Ga at the 30° Shockley partial in diamond-cubic elements, by host"], "definition": "The defect's energy in the perfect crystal less that at its best place found at the core, each over the same cell without it, so that a positive value means attraction. The defect is defined by the atoms added and removed, and may take any shape. The main value has the Fermi level at the middle of each method's own gap, and on each side the charge that HSE06 makes stable there, among those found. The cores' own bands keep their filling.", "cell": "A periodic cell of 576 atoms, 15.4 Å long along the line, has two straight dislocations of opposite sign, joined by a ribbon of intrinsic stacking fault. Each lies 18 Å from the nearest other, and the cell was strained to cancel its mean stress, except along the line. One dislocation takes the defect.", "method": "Plane-wave PAW DFT in our DFT code, at 0 K, with no vibrations or spin–orbit coupling. Every run has a cutoff of 330 eV (the middle of its fade, and below the program's default for many elements) and Gaussian smearing of 0.01 eV. r²SCAN relaxed the structures, at its own lattice. The values in HSE06 and a dielectric-dependent r²SCAN hybrid (8.5% exact exchange, which is 1/ε∞ in r²SCAN) are single points on those. Each supercell's energy follows our DFT code's search for lower electronic states, magnetic ones included. The reference is a perfect supercell of 576 atoms with the same length along the line. Forces are under 0.02 eV/Å, at the k-point (¼, ¼, ¼). Charged cells have Kumagai and Oba's correction, with r²SCAN's static permittivity (a mean of 11.7), and the two cells are aligned by the potential at the atoms farthest from the cores. A charge counts only where our own test finds its carriers bound to the defect, and not spread through the cell or along a core. A carrier that only a hybrid's own relaxation would trap is missed.", "search": "At the core the learned potential PET-MAD made 79 relaxations, from unlike sites and from random leaps. At each charge of the main search another learned potential relaxed 59 starts. DFT relaxed 18 structures: the lowest of those and some sites picked for their strain or bonding, and at other charges its own lowest and some with a bond opened. The perfect crystal was searched likewise, with 3 in DFT.", "known_errors": "This kind of calculation missed its small check against measurements. In Si, r²SCAN binds neutral O 44% and neutral B 90% more strongly than measured, and neutral Au 53% more weakly, though measurements average over sites. A weaker check of sites, mostly against images of nitride alloys, passed with 9 of 10: in eight cases in GaN, AlN and diamond (four from one experiment) r²SCAN puts the solute on the observed side of the core, as its size alone would, and in GaN it picks the dislocation that gathers more Al, but not the one that gathers more Mg. Binding energies in other hosts, and the charge levels, are unchecked. In 15 repeats, a cell with 1.8 times the atoms changed r²SCAN's binding by 0.025 eV (3%) on average, and by up to 0.08 eV (20%) for a charged dopant in GaAs. In 5, a longer line changed it by 0.016 eV (1%) on average. In 29 random cases, two searches from different seeds, one twice as wide and neither with exchanges of atoms, gave main values within 0.05 eV in 25. For a vacancy and an interstitial in SiC they differed by 0.6 and 0.7 eV (19 and 66%). In 6 cases the energy at some charge differed by over 0.1 eV, so the other charges and the levels are less sure. On 67 bindings in 14 semiconductors, r²SCAN in VASP differed by 0.024 eV (2%) on average, and at most by 0.18 eV (43%), for Cu in InP. That leaves out five in which VASP ended in another spin state, and those in which it gave no value. In 58 tests of r²SCAN, PBEsol and RPBE on small cells, these settings gave forces within 0.5% of those at 600 eV with the default cores.", "charge": {"at_the_core": -1, "in_the_perfect_crystal": -1}, "binding_energy_eV": {"r²SCAN": 0.24, "HSE06": 0.27, "dielectric-dependent r²SCAN hybrid": 0.25}, "agreement": "All find attraction. They span 0.03 eV, or 12% of their mean size.", "by_charge": {"+3": {"r²SCAN at the core": "leaves holes in a band", "r²SCAN in the perfect crystal": "not calculated"}, "+1": {"r²SCAN at the core": "4 Si at 2.40–2.45 Å, 0.0 μB, but not stable while the clean core is neutral, so the core itself may hold these carriers", "r²SCAN in the perfect crystal": "leaves holes in a band"}, "0": {"r²SCAN at the core": "4 Si at 2.40–2.44 Å, 1.0 μB", "r²SCAN in the perfect crystal": "leaves holes in a band"}, "−1": {"r²SCAN at the core": "4 Si at 2.36–2.46 Å, 0.0 μB", "r²SCAN in the perfect crystal": "4 Si at 2.38 Å, 0.0 μB", "binding_eV": {"r²SCAN": 0.24, "HSE06": 0.27}}}, "charge_levels": {"about": "Transitions between the charges that count, in eV above the perfect crystal's valence edge, so with no shallow, hydrogen-like ones. HSE06 has only the charges that r²SCAN makes stable in or near its gap, at the core or in the crystal. The core's are given only within the window in which the clean core stays neutral, as judged by the clean array's bands and by opening a bond to trap two carriers.", "r²SCAN": {"crystal's_gap": 0.77, "in_the_perfect_crystal": "none found", "window": [0.14, 0.73], "at_the_core": "none found", "binding_eV_with_the_Fermi_level_at_the_window's_ends": [0.26, 0.24]}, "HSE06": {"crystal's_gap": 1.15, "in_the_perfect_crystal": "none found", "window": [0.16, 1.11], "at_the_core": {"0/−1": 0.22}, "binding_eV_with_the_Fermi_level_at_the_window's_ends": [0.34, 0.27]}}, "by_place": {"about": "r²SCAN's binding at each unlike place that it relaxed, with the charge −1 there and in the perfect crystal.", "columns": ["x from the core's middle (Å)", "y", "the clean site's volume (% over the crystal's)", "nearest atoms", "binding (eV)"], "rows": [[-0.5, -3.2, 5.3, "4 Si at 2.36–2.46 Å", 0.24], [-0.5, -3.2, 3.7, "4 Si at 2.36–2.46 Å", 0.24], [1.9, -0.2, 8.2, "4 Si at 2.40–2.43 Å", 0.19], [-1.8, -0.2, 8.3, "4 Si at 2.40–2.42 Å", 0.17], [0.1, 0.8, 1.1, "4 Si at 2.34–2.51 Å", 0.06], [-9.5, -8.8, 0.1, "4 Si at 2.38 Å", 0.0, "between the dislocations"], [-1.1, 3.9, -5.0, "4 Si at 2.33–2.38 Å", -0.2]]}, "structures_in_r²SCAN": {"about": "Of the main states. Atoms are given in Å from the guest, with z along the line, and at the core y normal to {111}. The crystal's nearest neighbours are 2.36 Å apart. A Löwdin charge depends on its basis, and suits only a comparison of the two places.", "clean_core": {"period_ang": 7.7, "in_7.70_ang_of_line": {"rings_of_3_4_5_or_7_atoms": {"5": 3}, "atoms_without_their_four_usual_neighbours": {}}, "shortest_and_longest_bonds_ang": {"Si–Si": [2.31, 2.46]}, "least_and_greatest_bond_angle_deg": [90, 126]}, "at_the_core": {"ang_from_the_core's_middle": 3.3, "side": "away from the extra half-plane (stretched)", "clean_site's_Voronoi_volume_percent_over_the_crystal's": 5.3, "clean_site's_neighbours": {"Si": 4}, "electron's_potential_energy_at_the_clean_site_over_the_far_atoms'_eV": -0.22, "nearest_atoms": "4 Si at 2.36–2.46 Å", "ang_off_its_site": 0.02, "host_atoms_that_moved_over_0.3_bonds": 0, "Lowdin_charge_e": -0.24, "moment_added_to_the_cell_muB": 0.0, "charge_correction_eV": 0.06, "atoms": ["Ga 0.00 0.00 0.00", "Si -1.22 0.73 1.89", "Si -0.01 -2.42 0.08", "Si 2.29 0.72 0.42", "Si -1.20 0.76 -2.01", "Si 3.40 -0.09 -1.50", "Si -1.51 3.05 1.53", "Si -0.01 -0.01 -3.84", "Si -0.01 -0.01 3.86", "Si 1.10 -3.24 -1.80", "Si -3.43 -0.08 1.80", "Si -2.23 -3.24 -0.02", "Si 1.11 -3.24 2.03", "Si -3.42 -0.07 -2.08", "Si 2.51 3.05 0.87", "Si 3.43 -0.10 2.31", "Si -1.37 3.07 -2.46", "Si 2.28 0.69 -3.45"]}, "in_the_perfect_crystal": {"nearest_atoms": "4 Si at 2.38 Å", "ang_off_its_site": 0.0, "host_atoms_that_moved_over_0.3_bonds": 0, "Lowdin_charge_e": -0.26, "moment_added_to_the_cell_muB": 0.0, "charge_correction_eV": 0.07, "atoms": ["Ga 0.00 0.00 0.00", "Si 1.12 -0.79 1.94", "Si 1.12 -0.79 -1.94", "Si -2.24 -0.79 0.00", "Si 0.00 2.38 0.00", "Si 0.01 -0.01 3.85", "Si 0.01 -0.01 -3.85", "Si 3.33 -0.01 1.94", "Si 1.12 -3.14 1.94", "Si 2.21 3.16 0.00", "Si -2.24 -3.14 0.00", "Si 1.12 -3.14 -1.94", "Si -3.35 -0.01 1.91", "Si -1.11 3.16 1.91", "Si 3.33 -0.01 -1.94", "Si -3.35 -0.01 -1.92", "Si -1.11 3.16 -1.92"]}}, "run_times": ["r²SCAN relaxation of the host alone in the dipole's cell, with a search for lower electronic states, in our DFT code (576 atoms): 293 s on 32 vCPUs (AMD EPYC).", "a search of a defect's sites and shapes, with the learned potential PET-MAD, 2 runs (576 atoms): 132 to 168 s each on 16 vCPUs (Intel Xeon).", "r²SCAN relaxation of the defect in the dipole's cell, with a search for lower electronic states, in our DFT code, 16 runs (576 atoms): 389 to 1,320 s each on 32 vCPUs (AMD EPYC, Intel Xeon).", "relaxations with a learned potential, and not DFT, 7 runs (576 atoms): 5 to 11 s each on one shared H100.", "r²SCAN relaxation of the defect in the dipole's cell, with a search for lower electronic states, in our DFT code, 2 runs (576 atoms): 27 to 40 s each on one H100.", "HSE06 single point of the defect in the dipole's cell, with a search for lower electronic states, in our DFT code, 3 runs (576 atoms): 41 to 54 s each on one H200.", "HSE06 single point of the host alone in the dipole's cell, with a search for lower electronic states, in our DFT code (576 atoms): 46 s on one H100.", "r²SCAN relaxation of carriers that the clean core traps, in the dipole's cell, with a search for lower electronic states, in our DFT code, 2 runs (576 atoms): 335 to 360 s each on 32 vCPUs (AMD EPYC).", "dielectric-dependent r²SCAN hybrid single point of the defect in the dipole's cell, with a search for lower electronic states, in our DFT code (576 atoms): 57 s on one H200.", "dielectric-dependent r²SCAN hybrid single point of the host alone in the dipole's cell, with a search for lower electronic states, in our DFT code (576 atoms): 57 s on one H200.", "r²SCAN relaxation of the host alone in the perfect supercell, with a search for lower electronic states, in our DFT code (576 atoms): 321 s on 32 vCPUs (AMD EPYC).", "r²SCAN relaxation of the defect in the perfect supercell, with a search for lower electronic states, in our DFT code, 3 runs (576 atoms): 310 to 898 s each on 32 vCPUs (AMD EPYC).", "HSE06 single point of the defect in the perfect supercell, with a search for lower electronic states, in our DFT code (576 atoms): 51 s on one H200.", "HSE06 single point of the host alone in the perfect supercell, with a search for lower electronic states, in our DFT code (576 atoms): 47 s on one H100.", "dielectric-dependent r²SCAN hybrid single point of the defect in the perfect supercell, with a search for lower electronic states, in our DFT code (576 atoms): 58 s on one H200.", "dielectric-dependent r²SCAN hybrid single point of the host alone in the perfect supercell, with a search for lower electronic states, in our DFT code (576 atoms): 56 s on one H200."]}